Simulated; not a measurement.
{"formula": "V2Rh3In", "space_group": "P4/mmm", "property": "electric field gradients and quadrupole couplings", "method": {"name": "r²SCAN", "program": "dft", "known_error": "In our tests on 74 crystals, none a known magnet or with a U, 83 quadrupole couplings lay typically 10% from the measured ones, but small ones can be far off, and in four salts with nearly degenerate d orbitals Fe's Mössbauer splittings were mostly 1.6 to 3 times too large."}, "notes": ["The gradients are for atoms at rest. Vzz is the tensor's principal value of largest size. A coupling is the size of eQVzz/h, for the isotope's tabulated quadrupole moment Q (Stone, IAEA, INDC(NDS)-0833, 2021). A site's number counts its element's sites in the structure's order.", "Spin–orbit coupling is left out, which can move the gradients at and beside In. In our tests it moved some heavy elements' by next to nothing, and Bi's in Bi₂Se₃ by over half.", "The gradients are those of the magnetic state, whose order, uneven filling of the orbitals or slight distortion can give a site a gradient or an asymmetry that the structure's symmetry forbids. Where it makes a site's atoms differ, the largest is given. An NQR line leaves out the hyperfine field of that order, which would split it.", "The remaining notes are on the crystal's structure and ground state.", "r²SCAN can give a metal moments that are too large, or that the real one lacks, and can choose the wrong order."], "caution": "Some of these results are doubtful; see the notes after them.", "values": {"sites": {"V": {"Vzz_1e21_V_per_m2": 1.03, "asymmetry": 0.0, "isotope": "51V", "quadrupole_coupling_size_MHz": 1.3, "highest_NQR_line_MHz": 0.278}, "Rh1": {"Vzz_1e21_V_per_m2": 1.9, "asymmetry": 0.0}, "Rh2": {"Vzz_1e21_V_per_m2": 2.45, "asymmetry": 0.0}, "In": {"Vzz_1e21_V_per_m2": -5.65, "asymmetry": 0.0, "Vzz_axis": "along c", "isotope": "115In", "quadrupole_coupling_size_MHz": 105, "highest_NQR_line_MHz": 17.6}}}, "structure": {"cell": {"a": 2.858, "c": 10.728}, "sites": [["V", "2g", 0, 0, 0.1619], ["Rh", "1c", 0.5, 0.5, 0], ["Rh", "2h", 0.5, 0.5, 0.3121], ["In", "1b", 0, 0, 0.5]], "relaxed_in": "r²SCAN", "starting_structure": "a calculated one from the Alexandria database"}, "ground_state": {"method": "r²SCAN", "program": "dft", "energy_above_hull_meV_per_atom": 38, "magnetic_order": "antiferromagnetic", "kind_of_order_is_decided_in_this_method": false}, "notes_on_the_results": {"notes": ["By Löwdin's projections, In's p orbital along the axis of Vzz holds 0.88 electrons, and the two across it 0.71 each on average. These counts move charge from anions to cations, so they compare only between sites with like neighbours, and to about 0.03 electron. In our tests an imbalance of under 0.2 electron followed the gradient poorly.", "At V, Rh1 and Rh2, a coarser mesh of k-points may change the gradient by up to a quarter, or by 0.04 × 10²¹ V/m² where it is small.", "The remaining notes are on the crystal's structure and ground state.", "The magnetic order is undecided, since the lowest states are too close to rank with confidence."]}, "run_times": {"this_property": ["r²SCAN single point with electric field gradients, 2 runs (6 atoms, spin-polarised): 51 s (2,048 k-points) and 74 s (4,410 k-points) on 16 vCPUs (AMD EPYC).", "r²SCAN single point (6 atoms, 1,152 k-points, spin-polarised): 1.7 min on 4 vCPUs (AMD EPYC).", "Together these used 40 vCPU-minutes."]}}